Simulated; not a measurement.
{"material": "amorphous SiO₂/largely crystalline HfO₂ with an oxide layer of 75% Th and 25% Ba", "family": "dipole layers between amorphous silica and largely crystalline hafnia", "design": {"dopant": "Th", "codopant": "Ba", "share": 25}, "added_cations_1e14_per_cm2": {"Ba": 1.81, "Th": 5.44}, "method": "Learned potentials made this structure. NEP89 quenched the two films, and PET-MAD relaxed them, and then, with every mass set to 25 u, melted the middle of the stack at 5000 K, held it at 3200 K for 4.5 ps, cooled it to 1400 K in 9 ps and then to 100 K, and relaxed it. r²SCAN at 500 eV (PAW, Γ point, dipole correction) then relaxed it for up to 12 steps, towards 0.12 eV/Å. Atoms tagged 0 stayed where the potentials put them, and those tagged 2 moved as one body. The undoped stacks' and crystalline oxides' values were calculated beforehand in the DFT code, with the same PAW files. A threshold shift is the vacuum step of a blank, which is the same stack with a layer of HfO₂, less this stack's.", "check_against_measurements": "This method missed its check: for six elements, differences between mean shifts were 0.32 V off, where 0.25 was allowed and predicting no change gives 0.44. That supports a large change's direction, and not its size. The other quantities are unchecked. No measured shift was compared for Ba. No measured shift was compared for Th.", "limits": "There is no silicon channel, gate metal or fixed charge, and the layer was put at the interface by hand. The potentials have no explicit long-range electrostatics. PET-MAD's energies favour large dipoles more than r²SCAN's do, so it probably exaggerates differences between layers. The slab's free faces can set its gap. The melt's height is fixed by an assumed volume for each oxide, which the added thickness mostly repeats.", "note": "This is one small glass. Its step scatters from glass to glass by 0.6 to 1.2 V, depending on the layer, so only the mean of many is a prediction. A state's shares are as the DFT code divides it among the atoms, and another division would give other shares.", "zero_of_the_shifts": "The blank only adds HfO₂ to HfO₂, which should shift nothing, yet its vacuum step lies 0.26 ± 0.05 V from that of the stack with no layer, for an unknown cause. So the zero of these shifts is unsure by about that much, and those from the blank were mostly more negative than the measured ones.", "threshold_shift_of_all_cells_V": {"mean": -0.793, "standard_error": 0.072, "cells": 128, "mean_from_the_stack_with_no_layer": -0.529}, "r2SCAN": {"vacuum_step_hafnia_less_silica_eV": -1.124, "slab_gap_eV": 4.34, "highest_filled_state_shares": {"O": 0.93, "Si": 0.0, "Hf": 0.02, "Ba": 0.0, "Th": 0.04}, "lowest_empty_state_shares": {"O": 0.38, "Si": 0.0, "Hf": 0.61, "Ba": 0.0, "Th": 0.0}, "threshold_shift_V": -0.461, "largest_force_left_eV_per_angstrom": 0.109, "dopants": {"Ba": {"effective_coordination_number": 5.12, "oxygen_bond_angstrom": 2.698, "share_of_its_oxygens_on_Si": 0.67, "share_of_its_oxygens_on_Hf": 0.25}, "Th": {"effective_coordination_number": 6.24, "oxygen_bond_angstrom": 2.376, "share_of_its_oxygens_on_Si": 0.26, "share_of_its_oxygens_on_Hf": 0.67}}, "Si_O_Si_bridges": 44, "oxygens_on_one_Si": 9, "O_O_bonds": 0}, "structure_from_the_learned_potentials": {"cell_angstrom": [10.5, 10.5, 30.0], "elements": "O O Si O O O O Si O O O Si O O O Si O Si Si O O O O O O O Si O Si Si O O O Si O O Si O Si O Si O O O O Si O O Si O Si O O O O Si O O Si O O Si Si O O Si Si O Si Si O O O Hf O Hf O Hf Hf Hf Hf Hf O O O O O Hf O O O O O O O Hf O Hf O Hf O Hf O O Hf O Hf O Hf O O O Hf O O O O Hf O O O O O Hf O Hf Hf O O O Hf O Hf O O O O Hf O Hf O O O O O O O O Ba O O O O Th Th O O O O Th O Th Th O Th Ba", "tags": "0111011001111001111101001101100101010000011001100000110001111011000011011112221212222212111212112221222111221211112221221212112112111111222221211111111111111111111111", "positions_angstrom": [[8.967, 6.445, 8.43], [1.66, 0.698, 11.14], [3.801, 4.19, 11.155], [3.496, 8.126, 11.857], [9.405, 0.626, 8.316], [7.782, 5.756, 12.594], [9.196, 4.901, 10.519], [9.169, 3.607, 6.561], [5.308, 5.463, 5.602], [0.269, 2.144, 12.81], [5.535, 9.27, 10.562], [7.526, 7.285, 12.034], [4.458, 4.416, 9.663], [7.286, 8.563, 8.193], [1.901, 3.538, 7.843], [0.414, 1.647, 11.214], [7.289, 0.445, 9.721], [1.461, 3.947, 9.355], [8.863, 0.073, 9.702], [2.817, 9.456, 9.914], [4.008, 9.13, 7.682], [2.247, 4.398, 10.714], [6.119, 5.39, 8.035], [0.86, 5.498, 9.103], [5.74, 1.11, 11.7], [2.786, 4.405, 14.84], [3.455, 10.267, 8.678], [8.546, 3.364, 12.491], [2.402, 9.736, 11.489], [6.698, 5.622, 6.483], [3.082, 10.198, 5.521], [9.543, 0.837, 10.939], [2.336, 0.606, 7.854], [5.793, 0.323, 10.277], [7.866, 4.524, 6.136], [4.436, 1.689, 14.192], [9.377, 0.523, 6.689], [7.292, 7.122, 6.127], [1.704, 3.716, 6.24], [3.676, 7.601, 5.387], [1.979, 0.696, 6.259], [3.525, 10.494, 12.509], [5.906, 7.398, 12.332], [3.804, 6.419, 7.567], [4.608, 0.813, 9.201], [8.181, 3.43, 15.903], [8.496, 0.919, 13.795], [8.884, 2.026, 6.237], [8.414, 7.812, 9.104], [9.402, 3.874, 8.146], [4.685, 5.792, 8.758], [0.396, 0.261, 6.112], [0.558, 2.777, 10.033], [3.96, 5.345, 12.254], [2.661, 4.949, 5.677], [9.754, 5.168, 9.051], [0.123, 4.007, 5.879], [10.448, 5.419, 12.742], [9.212, 2.273, 13.484], [4.74, 6.926, 9.882], [7.635, 7.252, 10.416], [7.172, 8.71, 6.56], [9.055, 4.859, 12.128], [3.854, 2.733, 11.852], [8.358, 9.813, 6.19], [4.127, 9.036, 6.066], [3.829, 6.07, 5.984], [2.122, 2.226, 5.683], [4.922, 7.911, 11.137], [4.407, 1.374, 12.592], [5.762, 9.239, 5.894], [9.352, 9.004, 9.661], [2.1, 8.532, 16.646], [7.45, 3.162, 19.201], [9.47, 2.314, 19.691], [3.914, 9.509, 23.078], [0.412, 5.628, 24.558], [2.161, 1.673, 24.182], [2.954, 9.102, 15.015], [7.409, 4.265, 23.088], [5.659, 5.818, 20.418], [2.162, 6.925, 24.186], [9.152, 5.675, 22.607], [7.414, 8.073, 24.613], [9.15, 0.425, 22.595], [0.412, 8.071, 24.609], [3.977, 9.79, 20.987], [0.411, 4.262, 23.084], [7.373, 9.712, 20.964], [2.306, 7.234, 14.36], [7.246, 1.733, 20.637], [5.664, 8.395, 22.798], [3.889, 4.413, 20.903], [2.161, 5.674, 22.603], [9.377, 7.332, 19.197], [2.314, 5.673, 20.317], [7.409, 2.82, 24.611], [7.411, 9.511, 23.079], [9.158, 3.149, 22.795], [9.034, 5.789, 20.513], [9.161, 8.395, 22.794], [0.41, 9.51, 23.08], [7.406, 0.378, 24.553], [8.606, 4.909, 18.734], [7.43, 8.424, 19.228], [0.413, 10.15, 20.768], [9.157, 1.674, 24.181], [5.66, 3.148, 22.797], [2.354, 0.515, 20.466], [5.663, 5.677, 22.605], [1.84, 2.118, 19.267], [2.739, 4.68, 18.574], [0.2, 2.316, 18.07], [5.873, 1.852, 18.468], [3.913, 0.375, 24.551], [2.163, 3.146, 22.792], [0.412, 2.818, 24.604], [8.998, 0.56, 20.534], [5.659, 0.426, 22.593], [3.912, 8.07, 24.609], [7.461, 4.424, 20.941], [2.162, 8.395, 22.794], [3.944, 6.936, 20.367], [5.663, 6.924, 24.191], [4.065, 1.751, 20.409], [3.959, 3.108, 18.927], [5.659, 1.671, 24.182], [0.414, 4.988, 20.842], [6.726, 2.873, 15.441], [0.403, 0.378, 24.551], [5.644, 0.471, 20.404], [5.964, 7.014, 18.77], [8.719, 6.372, 17.267], [8.864, 9.977, 18.888], [0.981, 3.572, 16.737], [2.426, 9.842, 18.89], [7.408, 5.628, 24.569], [9.16, 6.926, 24.19], [3.908, 2.818, 24.611], [3.912, 4.262, 23.085], [2.159, 0.423, 22.599], [5.685, 4.285, 19.011], [3.911, 5.628, 24.56], [1.781, 7.067, 18.87], [3.734, 2.298, 16.918], [5.799, 9.699, 18.817], [1.23, 8.817, 12.184], [4.581, 9.647, 16.023], [5.408, 5.353, 14.499], [10.44, 6.961, 16.596], [7.972, 5.048, 15.943], [8.418, 8.326, 12.757], [7.377, 7.007, 20.783], [2.013, 5.867, 16.551], [4.037, 8.166, 18.325], [8.513, 2.726, 17.344], [0.357, 0.617, 17.202], [7.799, 8.058, 17.19], [9.445, 3.076, 14.911], [5.573, 1.144, 16.312], [1.855, 0.177, 14.782], [0.435, 8.983, 18.235], [2.118, 2.404, 15.122], [4.052, 6.613, 16.614], [1.841, 6.552, 12.362], [9.849, 9.43, 14.242]]}, "structure_after_r2SCAN": {"cell_angstrom": [10.5, 10.5, 30.0], "elements": "O O Si O O O O Si O O O Si O O O Si O Si Si O O O O O O O Si O Si Si O O O Si O O Si O Si O Si O O O O Si O O Si O Si O O O O Si O O Si O O Si Si O O Si Si O Si Si O O O Hf O Hf O Hf Hf Hf Hf Hf O O O O O Hf O O O O O O O Hf O Hf O Hf O Hf O O Hf O Hf O Hf O O O Hf O O O O Hf O O O O O Hf O Hf Hf O O O Hf O Hf O O O O Hf O Hf O O O O O O O O Ba O O O O Th Th O O O O Th O Th Th O Th Ba", "tags": "0111011001111001111101001101100101010000011001100000110001111011000011011112221212222212111212112221222111221211112221221212112112111111222221211111111111111111111111", "positions_angstrom": [[8.967, 6.445, 8.43], [1.685, 0.662, 11.339], [3.855, 4.168, 11.09], [3.491, 8.127, 11.715], [9.405, 0.626, 8.316], [7.906, 5.989, 12.637], [9.169, 4.914, 10.51], [9.169, 3.607, 6.561], [5.308, 5.463, 5.602], [0.217, 2.225, 12.779], [5.54, 9.292, 10.51], [7.548, 7.472, 12.031], [4.443, 4.379, 9.574], [7.286, 8.563, 8.193], [1.901, 3.538, 7.843], [0.459, 1.642, 11.244], [7.319, 0.445, 9.711], [1.506, 3.983, 9.372], [8.888, 0.066, 9.704], [2.764, 9.527, 9.916], [4.008, 9.13, 7.682], [2.3, 4.506, 10.717], [6.119, 5.39, 8.035], [0.86, 5.498, 9.103], [5.772, 1.146, 11.654], [2.617, 4.985, 14.464], [3.455, 10.267, 8.678], [8.512, 3.548, 12.555], [2.436, 9.662, 11.531], [6.698, 5.622, 6.483], [3.082, 10.198, 5.521], [9.591, 0.827, 10.935], [2.336, 0.606, 7.854], [5.816, 0.341, 10.241], [7.866, 4.524, 6.136], [4.581, 1.934, 14.064], [9.377, 0.523, 6.689], [7.292, 7.122, 6.127], [1.704, 3.716, 6.24], [3.676, 7.601, 5.387], [1.979, 0.696, 6.259], [3.649, 10.458, 12.575], [5.917, 7.5, 12.328], [3.804, 6.419, 7.567], [4.608, 0.813, 9.201], [8.513, 4.018, 15.781], [8.474, 1.258, 14.098], [8.884, 2.026, 6.237], [8.414, 7.812, 9.104], [9.402, 3.874, 8.146], [4.685, 5.792, 8.758], [0.396, 0.261, 6.112], [0.681, 2.76, 10.065], [4.21, 5.26, 12.192], [2.661, 4.949, 5.677], [9.754, 5.168, 9.051], [0.123, 4.007, 5.879], [10.52, 5.526, 12.661], [9.252, 2.507, 13.545], [4.823, 6.91, 9.869], [7.639, 7.302, 10.426], [7.172, 8.71, 6.56], [9.098, 5.003, 12.12], [3.765, 2.659, 11.675], [8.358, 9.813, 6.19], [4.127, 9.036, 6.066], [3.829, 6.07, 5.984], [2.122, 2.226, 5.683], [4.95, 7.932, 11.086], [4.44, 1.441, 12.526], [5.762, 9.239, 5.894], [9.371, 8.997, 9.65], [2.462, 9.112, 16.451], [7.824, 3.895, 18.994], [9.862, 3.106, 19.613], [4.362, 10.268, 22.797], [0.861, 6.387, 24.277], [2.609, 2.432, 23.9], [3.26, 9.67, 14.734], [7.858, 5.024, 22.807], [6.115, 6.58, 20.141], [2.61, 7.684, 23.905], [9.6, 6.434, 22.325], [7.862, 8.832, 24.332], [9.598, 1.184, 22.314], [0.86, 8.83, 24.328], [4.429, 10.509, 20.691], [0.86, 5.021, 22.802], [7.806, 10.443, 20.654], [2.877, 7.697, 14.321], [7.645, 2.451, 20.389], [6.113, 9.154, 22.516], [4.344, 5.159, 20.644], [2.609, 6.433, 22.322], [9.802, 8.078, 18.87], [2.751, 6.428, 20.075], [7.858, 3.579, 24.33], [7.86, 10.27, 22.797], [9.606, 3.908, 22.513], [9.484, 6.546, 20.222], [9.609, 9.154, 22.513], [0.859, 10.269, 22.798], [7.854, 1.137, 24.271], [9.094, 5.609, 18.476], [7.886, 9.171, 18.903], [0.844, 10.872, 20.476], [9.606, 2.433, 23.899], [6.108, 3.907, 22.516], [2.796, 1.239, 20.204], [6.111, 6.436, 22.323], [2.26, 2.905, 19.147], [3.09, 5.372, 18.384], [0.605, 3.206, 18.042], [6.22, 2.58, 18.251], [4.361, 1.134, 24.27], [2.612, 3.904, 22.51], [0.86, 3.577, 24.322], [9.413, 1.291, 20.273], [6.107, 1.184, 22.312], [4.36, 8.829, 24.327], [7.893, 5.197, 20.671], [2.61, 9.154, 22.513], [4.404, 7.672, 20.075], [6.112, 7.683, 23.91], [4.489, 2.477, 20.182], [4.375, 3.837, 18.709], [6.108, 2.43, 23.9], [0.851, 5.722, 20.579], [7.021, 3.509, 15.348], [0.852, 1.137, 24.27], [6.064, 1.201, 20.092], [6.447, 7.76, 18.479], [9.106, 7.057, 16.98], [9.336, 10.761, 18.572], [1.216, 4.404, 16.631], [2.86, 10.617, 18.581], [7.857, 6.387, 24.287], [9.609, 7.684, 23.909], [4.357, 3.576, 24.329], [4.36, 5.021, 22.804], [2.607, 1.182, 22.317], [6.104, 5.039, 18.742], [4.36, 6.386, 24.279], [2.148, 7.824, 18.681], [4.062, 2.981, 16.694], [6.25, 10.46, 18.44], [1.301, 8.796, 12.327], [4.848, 10.204, 15.833], [5.659, 5.743, 14.454], [10.786, 7.597, 16.207], [8.388, 5.638, 15.74], [8.307, 8.643, 12.707], [7.843, 7.772, 20.494], [2.347, 6.519, 16.395], [4.466, 8.877, 18.034], [8.859, 3.368, 17.233], [0.935, 1.635, 16.979], [8.277, 8.799, 16.853], [9.728, 3.462, 14.816], [5.911, 1.691, 16.122], [1.994, 0.658, 14.643], [0.88, 9.741, 17.965], [2.172, 2.821, 15.165], [4.438, 7.146, 16.558], [2.088, 6.44, 12.65], [9.935, 9.68, 14.076]]}, "run_times": ["melt and quench of 2 cells with the learned potential PET-MAD, 64 runs (166 atoms): 2,287 to 4,981 s each on 4 vCPUs (AMD EPYC, Intel Xeon).", "r²SCAN relaxation, 128 runs (166 atoms): 161 to 1,592 s each on 16 vCPUs (AMD EPYC, Intel Xeon).", "HSE06 single point, 4 runs (166 atoms): 442 to 631 s each on 16 vCPUs (AMD EPYC)."]}